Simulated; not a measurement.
{"formula": "PbAtF", "space_group": "P4/nmm", "property": "effective masses", "method": {"name": "r²SCAN+rVV10 without spin–orbit coupling or phonons, as the bare bands' conductivity masses, averaged over each edge's carriers at 300 K", "program": "The DFT code and BoltzTraP2 26.3.1"}, "notes": ["A carrier's mass is the harmonic mean over directions.", "The distance to the next band is the least at one k-point, among the states within 0.1 eV of the edge.", "Spin–orbit coupling on its heavy atoms can change the masses markedly.", "The remaining notes are on the crystal's structure and ground state.", "Nearly all the compounds of At from which the hull is built are copies of like elements' compounds, so a missing competing phase is likelier than usual.", "Spin–orbit coupling, left out unless a result names it, is strong in At. In our r²SCAN tests it raised four astatides' formation energies by 0.2 eV per At atom, lowered KAtF₄'s by as much, and narrowed the astatides' gaps by up to 0.9 eV.", "The ground state's two gaps alone don't show whether spin–orbit coupling has inverted the bands.", "Without spin–orbit coupling, the gap in r²SCAN+rVV10 of a compound of Pb, Bi or Po can be far wider than the real one, as it is in PbTe and Bi₂Te₃.", "With spin–orbit coupling a gap in r²SCAN+rVV10 is usually too narrow, unless the bands are inverted, so it needn't be nearer the real one than the gap without."], "caution": "Some of these results are doubtful; see the notes after them.", "structure": {"origin_choice": 2, "cell": {"a": 4.235, "c": 9.306}, "sites": [["Pb", "2c", 0.25, 0.25, 0.1527], ["At", "2c", 0.25, 0.25, 0.6668], ["F", "2a", 0.75, 0.25, 0]], "relaxed_in": "r²SCAN+rVV10", "starting_structure": "a guess, made by putting other elements into another crystal's structure, with its cell estimated from like compounds, by learned potentials and a fit to DFT's volumes"}, "values": {"electron_mass_mₑ": 0.37, "electron_masses_by_direction_mₑ": {"in the ab plane": 0.27, "along c": 1.3}, "electron_density_of_states_mass_mₑ": 0.44, "effective_density_of_conduction_states_at_300_K_per_cm3": 7.3e+18, "conduction_bottom_at": "Z", "distance_to_the_next_conduction_band_eV": 1.26, "hole_mass_mₑ": 0.8, "hole_masses_by_direction_mₑ": {"in the ab plane": 0.85, "along c": 0.72}, "hole_density_of_states_mass_mₑ": 0.77, "effective_density_of_valence_states_at_300_K_per_cm3": 1.7e+19, "valence_top_at": "Z", "distance_to_the_next_valence_band_eV": 0.28}, "ground_state": {"method": "r²SCAN+rVV10", "program": "dft", "energy_above_hull_meV_per_atom": 1, "magnetic_order": "none"}, "notes_on_the_results": {"on_the_method": {"known_error": "Spin–orbit coupling takes much of this crystal's gap, so these masses can be far off, which our tests don't cover."}}, "run_times": {"this_property": ["r²SCAN+rVV10 single point with band energies, 2 runs (6 atoms, 64 k-points): 19 s (bands at 40 k-points) and 26 s (bands at 141 k-points) on 4 vCPUs (Intel Xeon).", "r²SCAN+rVV10 single point with band energies, 4 runs (6 atoms, 64 k-points): from 8 s (bands at 159 k-points) to 13 s (bands at 320 k-points) on 16 vCPUs (Intel Xeon), summing to 42 s.", "BoltzTraP2, band interpolation and Boltzmann transport (6 atoms, 4 bands, 563 irreducible k-points): 17 s on 4 vCPUs (AMD EPYC).", "Together these used 15 vCPU-minutes."]}}